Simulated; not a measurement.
{"formula": "C16H19BrO3", "space_group": "P-1", "property": "refractive index and optical absorption", "method": {"name": "r²SCAN+rVV10 by independent particles, moved to HSE06's gap, without excitons, local fields, phonons or spin–orbit coupling", "program": "dft", "known_error": "In our tests on three crystals of molecules or rare-gas atoms the refractive index was 6 to 9% too high, partly because their relaxed cells are denser than the measured ones."}, "notes": ["Local fields, which are strong in a molecule or a molecular ion, would lower the index most along its bonds, and can halve the birefringence, though they hardly changed a carbonate's.", "The onsets rest on HSE06's gap, which is too narrow in such crystals, and leave out excitons, which lower a real edge and so take back much of that error, or reverse it. In our two tests, that gap lay 0.3 and 0.4 eV above the measured edge of absorption.", "Coordinates of k are in the reciprocal axes of the conventional cell.", "The remaining notes are on the crystal's structure and ground state.", "In a crystal of molecules, the gap in r²SCAN+rVV10 was typically 35 to 45% narrower than by G₀W₀ in our tests."], "values": {"refractive_index_at_long_wavelengths": 1.71, "electronic_permittivity": 2.93, "refractive_index_at_589_nm": 1.75, "refractive_index_at_589_nm_by_polarisation": {"at 34° from b": 1.58, "at 56° from b": 1.77, "at 21° from c": 1.88}, "birefringence_at_long_wavelengths": 0.255, "birefringence_at_589_nm": 0.293, "abbe_number": 29, "onset_of_direct_absorption_at_1_per_μm_eV": 4.6, "onset_above_band_gap_eV": 0.12, "onset_of_direct_absorption_at_10_per_μm_eV": 4.67, "direct_absorption_at_589_nm_per_μm": 0, "efficiency_of_an_ideal_solar_cell_0.5_μm_thick_by_direct_absorption_percent": 0.0}, "structure": {"cell": {"a": 8.588, "b": 9.212, "c": 10.407, "alpha": 108.81, "beta": 97.42, "gamma": 110.84}, "sites": [["C", "2i", 0.0347, 0.0943, 0.221], ["C", "2i", 0.0399, 0.7223, 0.5834], ["C", "2i", 0.0478, 0.158, 0.3789], ["C", "2i", 0.1524, 0.9908, 0.867], ["C", "2i", 0.1513, 0.4231, 0.9984], ["C", "2i", 0.1764, 0.3817, 0.8646], ["C", "2i", 0.2287, 0.807, 0.671], ["C", "2i", 0.2377, 0.2384, 0.4602], ["C", "2i", 0.2414, 0.872, 0.8287], ["C", "2i", 0.2718, 0.5733, 0.1063], ["C", "2i", 0.2874, 0.0488, 0.2562], ["C", "2i", 0.3172, 0.1138, 0.4157], ["C", "2i", 0.32, 0.4888, 0.8396], ["C", "2i", 0.3501, 0.4474, 0.6978], ["C", "2i", 0.4157, 0.6826, 0.084], ["C", "2i", 0.4388, 0.6397, 0.9497], ["H", "2i", 0.0203, 0.9538, 0.5992], ["H", "2i", 0.0303, 0.3904, 0.3974], ["H", "2i", 0.0298, 0.6791, 0.4703], ["H", "2i", 0.04, 0.3386, 0.0168], ["H", "2i", 0.1078, 0.2037, 0.1971], ["H", "2i", 0.0829, 0.2647, 0.7804], ["H", "2i", 0.1565, 0.0319, 0.9788], ["H", "2i", 0.1804, 0.7638, 0.8564], ["H", "2i", 0.2185, 0.1036, 0.8468], ["H", "2i", 0.2561, 0.0074, 0.4453], ["H", "2i", 0.2895, 0.7192, 0.6448], ["H", "2i", 0.301, 0.9139, 0.6449], ["H", "2i", 0.3095, 0.3528, 0.4444], ["H", "2i", 0.3316, 0.9493, 0.2191], ["H", "2i", 0.3591, 0.1534, 0.2277], ["H", "2i", 0.3771, 0.9365, 0.8917], ["H", "2i", 0.456, 0.1745, 0.4681], ["H", "2i", 0.4493, 0.2786, 0.0705], ["H", "2i", 0.5089, 0.7977, 0.1708], ["O", "2i", 0.108, 0.975, 0.1835], ["O", "2i", 0.2459, 0.2868, 0.6096], ["O", "2i", 0.4557, 0.548, 0.6656], ["Br", "2i", 0.2395, 0.6315, 0.2898]], "relaxed_in": "r²SCAN+rVV10", "starting_structure": "a measured one from the Crystallography Open Database"}, "ground_state": {"method": "r²SCAN+rVV10", "program": "dft", "energy_above_hull_meV_per_atom": 158, "magnetic_order": "none"}, "notes_on_the_results": {"notes": ["Every transition is moved up by 0.85 eV, which makes the least direct gap 4.49 eV, as in HSE06. That is also its band gap, to within 0.02 eV.", "The transition across r²SCAN+rVV10's least direct gap, at the zone-boundary point k = (0.5, 0, −0.5), is forbidden or nearly so: its Kane energy 2|p|²/m is under 0.01 eV. The first transition at that point whose mean Kane energy is 1 eV or more lies 0.22 eV higher.", "Some polarisation reaches 1 per μm at 4.58 eV, and at 5.25 eV all of them do, a spread of 0.67 eV. The first polarisation lies at 22° from c and the last at 32° from b, 79° apart.", "Up to 11 eV, the mean ε₂, smoothed by 0.1 eV, has peaks of 2.6 at 5.0 eV, 1.7 at 6.0 eV, 1.1 at 8.0 eV and 2.7 at 9.0 eV.", "The remaining notes are on the crystal's structure and ground state.", "Its volume ends 8% smaller than in the measured structure from which it began. The calculation leaves out thermal and zero-point expansion."]}, "run_times": {"this_property": ["HSE06 single point with band energies (78 atoms, 8 k-points, bands at 5 k-points): 19 s on 32 vCPUs (AMD EPYC).", "r²SCAN+rVV10 single point with independent-particle optics (78 atoms, 36 k-points, 285 bands, k·p interpolation between the k-points): 84 s on 16 vCPUs (Intel Xeon).", "r²SCAN+rVV10 single point with independent-particle optics (78 atoms, 36 k-points, 1 k-point for the optics, 114 empty bands): 57 s on 16 vCPUs (Intel Xeon).", "Together these used 48 vCPU-minutes."]}}